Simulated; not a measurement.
{"formula": "NbPd", "space_group": "P4/mmm", "property": "relaxed structure and formation energy", "method": {"name": "r²SCAN", "program": "dft", "known_error": "On alloys and other crystals with few anions or none in our tests, it missed measured formation enthalpies by 0.05 eV per atom and volumes by 1.5% on average. Its competing phases and elements may have used any of our builds. Put on one zero, their energies agreed within 0.13 meV per atom in nine of ten, but about one magnetic run in fifty ended in another state."}, "notes": ["A learned potential took the relaxation's first steps, and DFT finished it. No distortion of lower symmetry was looked for, except any that an order of spins or orbitals brings, so the crystal may be unstable against one.", "The hull is built from a list of measured and predicted phases of these elements, in the same method. Most of those were relaxed by a learned potential and then loosely by DFT, which in a few left the potential's cell as it was.", "In our tests the cohesive energies of 22 transition metals missed by 0.4 eV per atom on average, and a compound carries its elements' errors in proportion.", "The states at the Fermi level are averaged over about 0.1 eV.", "The formation energy is relative to bcc Nb and fcc Pd (ferromagnetic in r²SCAN, unlike the real metal; the moments lower that metal by about 10 meV per Pd atom)."], "values": {"formation_energy_eV_per_atom": -0.304, "energy_above_hull_meV_per_atom": 36, "cohesive_energy_eV_per_atom": 5.57, "band_gap_eV": 0.0, "states_at_fermi_level_per_eV_per_atom": 0.79, "unenhanced_sommerfeld_coefficient_mJ_per_K2_per_mol_of_atoms": 1.87, "density_g_per_cm3": 10.28, "volume_Å3_per_atom": 16.09, "magnetic_order": "none", "dimensions_of_bonding": 3, "is_polar": false, "nearest_neighbours_Å": {"Nb–Nb": 2.8, "Pd–Pd": 2.8}, "neighbours": {"Nb": "4 Nb at 2.80 Å and 8 Pd at 2.85 Å [cuboctahedron]", "Pd": "4 Pd at 2.80 Å and 8 Nb at 2.85 Å [cuboctahedron]"}, "lowest_mixture_of_other_formulas": [{"formula": "NbPd2", "space_group": "Immm", "share_of_atoms": 0.5, "formation_energy_eV_per_atom": -0.436, "structure_is_from": "the Materials Project"}, {"formula": "Nb2Pd", "space_group": "Fmmm", "share_of_atoms": 0.5, "formation_energy_eV_per_atom": -0.244, "structure_is_from": "the Materials Project"}], "energy_above_that_mixture_meV_per_atom": 36}, "structure": {"cell": {"a": 2.797, "c": 4.113}, "sites": [["Nb", "1a", 0, 0, 0], ["Pd", "1d", 0.5, 0.5, 0.5]], "relaxed_in": "r²SCAN", "before_relaxation": {"source": "a calculated one from the Alexandria database", "space_group": "P4/mmm", "cell": {"a": 2.823, "c": 4.132}, "sites": [["Nb", "1a", 0, 0, 0], ["Pd", "1d", 0.5, 0.5, 0.5]]}}, "notes_on_the_results": {"notes": ["Another structure of this formula, one built by analogy with a form of TaPd, in space group P4/nmm, lies 11 meV per atom above the crystal.", "The relaxed crystal is itself among the listed phases, one from Alexandria.", "No lower state came from starting with parallel or opposed spins."]}, "run_times": {"relaxation_and_ground_state": ["The learned potential PET-MAD, first guess at the structure, which DFT may not use (2 atoms): 9 s on 4 vCPUs (Intel Xeon).", "r²SCAN single point, 15 runs: from 4 s (2 atoms, 1,728 k-points, light settings) to 25 s (2 atoms, 1,620 k-points, spin-polarised, light settings) on 4 vCPUs, summing to 2.1 min.", "r²SCAN relaxation, 2 runs (2 atoms, 5 steps): 20 s (6,358 k-points) and 24 s (2,700 k-points) on 4 vCPUs.", "r²SCAN single point with band energies (2 atoms, 1,372 k-points, bands at 558 k-points): 8 s on 4 vCPUs (Intel Xeon 6975P-C).", "Together these used 12 vCPU-minutes."]}}